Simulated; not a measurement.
{"material": "amorphous W₅₀B₃₈Nb₁₂", "nominal_atomic_percent": {"B": 38.0, "Nb": 12.0, "W": 50.0}, "how_its_cells_were_made": "The learned potential PET-MAD-S 1.6 cooled 6 melts of about 100 atoms (starting temperature 4500 K) at 120 K/ps, with its pressure corrected to DFT's, to 45% of their starting temperature, and then to 300 K in a few ps. VASP, in r²SCAN at one k-point, without spin, then relaxed each glass's atoms and volume at 0 K. So fast a quench leaves more disorder than a real glass has, and the composition may really crystallise or unmix.", "cell": "Number 6 of 6. One cell's values scatter about the glass's.", "atoms_in_the_cell": {"B": 38, "Nb": 12, "W": 50}, "structure": {"method": "A learned potential's quench, relaxed in r²SCAN by VASP.", "cubic_cell_side_angstrom": 10.807, "positions_angstrom": {"B": [[6.23, 6.46, 0.89], [1.98, 9.09, 3.52], [2.11, 1.05, 2.16], [6.92, 5.29, 5.13], [1.04, 1.35, 5.6], [1.86, 5.96, 6.56], [9.0, 8.81, 5.76], [5.96, 6.86, 5.4], [5.28, 2.83, 10.77], [10.4, 4.01, 3.89], [3.37, 7.19, 9.32], [6.54, 8.24, 8.37], [2.39, 3.91, 9.99], [2.4, 2.03, 4.71], [2.2, 5.0, 2.14], [9.44, 0.13, 8.28], [3.46, 5.96, 3.05], [1.08, 9.34, 1.89], [5.47, 2.45, 4.64], [9.24, 4.07, 0.23], [6.61, 9.69, 0.16], [6.93, 1.85, 8.0], [8.85, 2.6, 6.74], [7.42, 2.01, 1.38], [3.98, 3.29, 9.63], [2.95, 0.09, 10.22], [5.31, 5.03, 7.21], [6.19, 8.06, 4.18], [8.85, 8.69, 2.24], [3.42, 1.13, 7.19], [1.67, 0.59, 7.12], [4.45, 9.36, 6.11], [10.22, 9.86, 2.12], [5.29, 9.6, 7.83], [9.33, 10.14, 9.85], [5.78, 4.15, 4.4], [9.76, 6.08, 7.84], [9.87, 5.81, 3.9]], "Nb": [[4.21, 5.0, 0.63], [6.45, 8.57, 2.08], [7.14, 10.48, 8.89], [1.59, 5.94, 10.6], [10.38, 8.4, 0.29], [8.69, 1.77, 10.04], [9.18, 8.56, 8.08], [3.38, 10.01, 1.8], [2.17, 8.13, 5.75], [8.47, 6.48, 1.84], [7.45, 6.19, 7.32], [8.36, 10.68, 1.09]], "W": [[0.64, 10.36, 8.98], [0.73, 0.49, 0.62], [4.02, 1.29, 3.27], [8.8, 10.12, 3.96], [2.04, 7.3, 2.07], [8.26, 0.47, 6.44], [4.81, 9.03, 9.94], [5.64, 6.36, 9.46], [5.78, 5.96, 3.08], [2.84, 10.69, 5.23], [3.07, 9.82, 7.96], [8.1, 7.13, 4.48], [5.5, 0.65, 6.45], [8.09, 4.25, 3.45], [1.24, 2.92, 2.78], [10.69, 7.99, 3.42], [3.17, 2.21, 0.7], [1.34, 5.62, 4.24], [5.6, 10.23, 4.1], [9.51, 4.59, 5.94], [4.82, 1.19, 9.11], [0.3, 3.17, 10.45], [3.9, 5.69, 5.46], [3.99, 8.01, 3.88], [1.08, 7.54, 8.27], [2.2, 8.72, 10.59], [8.8, 3.92, 8.57], [3.29, 5.09, 8.28], [4.12, 3.08, 6.41], [7.62, 7.89, 10.35], [10.45, 7.02, 5.99], [5.64, 0.68, 0.86], [9.64, 6.05, 10.0], [6.95, 3.28, 6.15], [5.65, 3.14, 2.21], [0.69, 4.64, 8.24], [6.03, 3.75, 8.83], [6.79, 8.9, 6.23], [10.66, 1.95, 7.55], [0.69, 0.16, 3.56], [1.52, 3.66, 5.91], [7.24, 1.4, 3.58], [9.79, 1.99, 4.76], [4.63, 7.43, 7.27], [0.04, 10.04, 6.18], [2.24, 1.92, 8.85], [9.54, 2.52, 2.0], [10.71, 5.13, 1.86], [3.59, 3.83, 3.7], [7.12, 4.37, 0.44]]}}, "density": {"method": "The volume that VASP's r²SCAN gave after the learned potential's quench.", "known_error": "Against 31 measured amorphous metals it was 3% high on average, and its root-mean-square error in a change was 9%.", "g_per_cm3": 14.1}, "resistivity": {"method": "Calculated by the Kubo–Greenwood formula, in r²SCAN without spin, by our plane-wave PAW DFT code, at 500 eV on a shifted 3×3×3 mesh. The formula's delta function is broadened to a half-width of 0.1 eV at 1/e of its height. The conductivity is averaged over the axes. The structure is VASP's relaxed one, with no thermal motion, so the temperature enters only by the Fermi function. Spin–orbit coupling, localisation beyond the cell, and a real sample's impurities, voids and surfaces are left out.", "known_error": "It narrowly missed our bar on 93 measured amorphous metals with under 40% of Mn, Fe and Co. It was about 10% low on average, and the root-mean-square error of the logarithm was 26% (32% among films), against 53% for one constant. By a split made afterwards, the 71 that are based on transition metals give 21% against 28%, with 83% of clearly different pairs in the right order, where our bar is 85%. All ten that measure over 300 µΩ cm came out at 0.4 to 0.7 of that. Only one of the 93 held nitrogen, and none was a boride or phosphide of an early transition metal.", "cautions": ["Some of these results are doubtful; see the notes after them."], "at_300_k_microohm_cm": 179.0, "at_other_broadenings_microohm_cm": {"0.05 eV": 250.0, "0.2 eV": 163.0, "0.4 eV": 157.0}, "notes_on_the_results": {"cautions": ["In this cell, the program found no broadening at which the conductivity is level at 300 K.", "Halving or doubling the broadening changes it by over a fifth, so it isn't converged.", "Among the checked alloys that were calculated at 100 to 200 µΩ cm, one constant did as well as this method (22%), so a small difference from another such alloy may not be real."]}}, "density_of_states": {"method": "Our sums over the same levels, in r²SCAN without spin, by our plane-wave PAW DFT code, each broadened by exp(−x²/s²) with s = 0.15 eV, and counting both spins.", "known_error": "It wasn't checked against measurements. A measured Sommerfeld coefficient is larger than the bare one, by the electrons' coupling to vibrations and spins.", "at_the_fermi_level_per_ev_and_atom": 0.39}, "run_times": ["r²SCAN ground state and Kubo–Greenwood sums in our DFT code (100 atoms): 147 s on 16 vCPUs (AMD EPYC)."]}